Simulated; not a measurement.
{"formula": "NaFeV2O7", "space_group": "C2", "property": "orbital make-up of the electronic states", "method": {"name": "r²SCAN+U (U = 2.5 eV on Fe and 1 eV on V), with Löwdin's projections of the states", "program": "our DFT code", "known_error": "In our tests on eleven compounds of Cr to Ni, VASP's U, which acts on other orbitals than our DFT code's, gave the d states 1 to 9 points more of the valence edge, in one made the lowest empty state another band's, and moved the d states' centre up by up to 0.4 eV and the anion's p down by up to 0.6 in the five where those were compared, while another choice of orbitals often changes a share by 10 to 60% of itself."}, "notes": ["Our DFT code projects the states on free atoms' orbitals, made orthogonal by Löwdin's method, and our own script averages over energy, so counts and shares are approximate.", "A shell's centre is the mean energy of the middle 80% of its filled states, over all its element's atoms, and its marks are the means around their 10% and 90% points. Its count includes its share of the bonds, so a formally empty shell has one too.", "What a shell has below the lowest energy that is counted, as in the 2s bands of N, O and F, is left out, so its count can be short.", "Energies are from the valence-band top, and states are counted down to −12 eV. A shell may have gaps between its marks, so its centre is a mean and needn't be a level. Weight in a distant band can pull a mark far out, and the centre too.", "The U lowers the filled states of the shell that it acts on and raises the empty ones, so these figures depend on its size.", "The shares of the highest filled and the lowest empty state are means over any states that are degenerate with them. Those within 0.3 eV can differ, since a flatter band nearby can outweigh that state.", "The rest of the states lies in shells that aren't named, such as most elements' outer s, or in no orbital, as between the atoms. Most metals' empty p shells aren't projected on, so their neighbours' counts and shares take in part of that weight.", "The remaining notes are on the crystal's structure and ground state.", "In our tests on oxides, the gap in r²SCAN with a U missed measured ones by 0.5 eV on average, and was about as often too wide as too narrow.", "r²SCAN+U can choose the wrong magnetic order, or give one to a crystal that really has none."], "values": {"filled_shells": {"Fe 3d": {"electrons_per_atom": 5.6, "centre_eV": -5.5, "lower_mark_eV": -6.4, "upper_mark_eV": -1.6}, "V 3d": {"electrons_per_atom": 2.9, "centre_eV": -3.11, "lower_mark_eV": -4.3, "upper_mark_eV": -1.4}, "O 2p": {"electrons_per_atom": 4.9, "centre_eV": -2.14, "lower_mark_eV": -4.1, "upper_mark_eV": -0.4}}, "shares_within_0.3_eV_of_the_valence_band_top_percent": {"O 2p": 89, "Fe 3d": 6, "V 3d": 2, "the rest": 2}, "shares_within_0.3_eV_of_the_conduction_band_bottom_percent": {"Fe 3d": 70, "V 3d": 21, "O 2p": 7, "the rest": 2}, "shares_of_the_highest_filled_state_percent": {"O 2p": 87, "Fe 3d": 9, "V 3d": 2, "the rest": 2}, "shares_of_the_lowest_empty_state_percent": {"Fe 3d": 70, "V 3d": 24, "O 2p": 3, "the rest": 2}}, "structure": {"cell": {"a": 7.147, "b": 8.405, "c": 4.789, "beta": 102.88}, "sites": [["Na", "2a", 0, 0, 0], ["Fe", "2a", 0, 0.3876, 0], ["V", "4c", 0.2102, 0.7293, 0.4153], ["O", "2b", 0, 0.8137, 0.5], ["O", "4c", 0.121, 0.212, 0.2771], ["O", "4c", 0.1547, 0.5524, 0.2515], ["O", "4c", 0.2214, 0.3603, 0.8119]], "relaxed_in": "r²SCAN+U (U = 2.5 eV on Fe and 1 eV on V)", "starting_structure": "a calculated one from the Open Quantum Materials Database"}, "ground_state": {"method": "r²SCAN+U", "program": "our DFT code", "energy_above_hull_meV_per_atom": 1, "magnetic_order": "antiferromagnetic"}, "run_times": {"this_property": ["Our DFT code, r²SCAN+U single point with density of states (22 atoms, 4×4×4 k-mesh, 9×9×9 k-mesh for the density of states, spin-polarised): 2.4 min on 16 vCPUs (Intel Xeon)."]}}